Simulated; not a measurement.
{"formula": "ZnBe2Te3", "space_group": "Cc", "property": "band gap under pressure", "method": {"name": "r²SCAN, from cells of slightly less and more volume with the shape and atoms relaxed, at 0 K", "program": "dft", "known_error": "In our tests of r²SCAN on nine mostly stiff crystals without moments, the gap's dE/d ln V was on average 1.0 eV from the measured one and its dE/dP 7 meV per GPa, though a soft crystal's error per GPa can be many times that."}, "notes": ["The slopes leave out spin–orbit coupling, which can change them.", "The remaining notes are on the crystal's structure and ground state.", "The gap in r²SCAN is typically 20 to 30% too narrow, by our tests.", "With spin–orbit coupling a gap in r²SCAN is usually too narrow, so it needn't be nearer the real one than the gap without."], "caution": "Some of these results are doubtful; see the notes after them.", "structure": {"cell": {"a": 7.108, "b": 12.336, "c": 7.1, "beta": 109.23}, "sites": [["Zn", "4a", 0, 0.0858, 0], ["Be", "4a", 0.0001, 0.4168, 0.0009], ["Be", "4a", 0.0013, 0.2538, 0.5014], ["Te", "4a", 0.1082, 0.4181, 0.3688], ["Te", "4a", 0.1328, 0.26, 0.8704], ["Te", "4a", 0.1368, 0.0931, 0.39]], "relaxed_in": "r²SCAN", "starting_structure": "a calculated one from the Alexandria database"}, "values": {"gap_slope_with_pressure_meV_per_GPa": -33.0, "gap_slope_with_log_volume_eV": 1.84, "least_direct_gap_slope_with_log_volume_eV": null, "hydrostatic_bulk_modulus_GPa": 55.7}, "ground_state": {"method": "r²SCAN", "program": "dft", "energy_above_hull_meV_per_atom": 10, "band_gap_eV": 2.39, "band_gap_with_spin_orbit_eV": 2.12, "magnetic_order": "none"}, "notes_on_the_results": {"notes": ["With 2% less and more volume (steps of 0.02 in ln V), and the shape and atoms relaxed, the pressure changes by +1.16 and −1.07 GPa, which is a bulk modulus of 55.7 GPa. Each 1% of volume changes a by 0.33%, b by 0.33% and c by 0.34%, and the angles too.", "The r²SCAN gap changes by −39 meV when squeezed and by +35 meV when stretched, so dE/d ln V is 1.84 eV and dE/dP is −33.0 meV per GPa.", "The least direct gap changes by −39 meV when squeezed and by −35 meV when stretched. Those make no single slope. The squeezed side alone gives a dE/d ln V of 1.95 eV and the stretched side −1.73, and neither counts as a result."]}, "run_times": {"this_property": ["r²SCAN relaxation in a fixed cell, 7 runs (12 atoms, 135 k-points): from 10 s (1 step) to 21 s (3 steps) on 16 vCPUs (AMD EPYC), summing to 2.0 min.", "r²SCAN single point with band energies, 3 runs (12 atoms, 36 k-points, bands at 26 k-points): 13 to 14 s each on 4 vCPUs (AMD EPYC), summing to 41 s.", "Together these used 34 vCPU-minutes."]}}